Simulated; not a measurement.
{"formula": "Al2Si2O5(OH)4", "space_group": "P1", "property": "second-order optical susceptibility", "method": {"name": "r²SCAN perturbation theory to third order, for the electrons at low frequency with the ions held, on the structure from r²SCAN+rVV10", "program": "The DFT code, with our own scripts for the figures over directions", "known_error": "In our tests on 17 crystals with gaps over 1.5 eV in r²SCAN, a main entry was typically 15% from the one measured with infrared light and at worst 3 times it, in NaNO₂, and small entries were far rougher."}, "notes": ["The response has local fields but no excitons, and keeps r²SCAN's own gap, which is about 5.9 eV on its k-mesh, though a mesh can miss the band edges.", "d is half of χ⁽²⁾, in Voigt's notation with x along a and y in the plane of a and b. Symmetry, and Kleinman's at low frequency, gives the entries that aren't listed, and all change sign in the inverted crystal.", "A powder's d is Kurtz and Perry's root mean square over orientations, which ignores phase matching. The largest d is a size, without its sign.", "Miller's ratio is the powder's d over the cube of the mean linear susceptibility.", "The groups that contain hydrogen are held in one orientation here. In a real crystal such groups often turn or are disordered, which can average their share of the effect away.", "The remaining notes are on the crystal's structure and ground state.", "The gap in r²SCAN+rVV10 is typically 20 to 30% too narrow, by our tests."], "values": {"powder_d_pm_per_V": 0.39, "largest_d_with_pump_and_harmonic_polarised_alike_pm_per_V": 0.89, "light_polarised_for_that_d": "at θ = 2° from z and φ = 3° from x", "d_pm_per_V": {"d33": 0.89, "d22": -0.12, "d12": 0.12, "d16": -0.04, "d14": 0.04, "d32": -0.03, "d13": 0.03, "d11": -0.01, "d31": 0.01, "d23": 0.0}, "refractive_indices_for_light_polarised": {"at θ = 87° from z and φ = −148° from x": 1.564, "at θ = 82° from z and φ = −58° from x": 1.57, "at θ = 9° from z and φ = 100° from x": 1.579}, "miller_ratio_pm_per_V": 0.124}, "structure": {"cell": {"a": 5.142, "b": 5.141, "c": 7.338, "alpha": 74.44, "beta": 84.5, "gamma": 60.2}, "sites": [["Al", "1a", 0, 0, 0], ["Al", "1a", 0.3291, 0.3293, 0.0018], ["H", "1a", 0.3462, 0.5685, 0.2603], ["H", "1a", 0.4642, 0.9179, 0.8512], ["H", "1a", 0.6849, 0.8898, 0.2617], ["H", "1a", 0.9601, 0.2766, 0.2491], ["Si", "1a", 0.0055, 0.8013, 0.6126], ["Si", "1a", 0.6626, 0.4582, 0.6145], ["O", "1a", 0.0407, 0.7251, 0.8386], ["O", "1a", 0.056, 0.2261, 0.1351], ["O", "1a", 0.2767, 0.1065, 0.848], ["O", "1a", 0.2909, 0.6099, 0.1299], ["O", "1a", 0.3264, 0.6326, 0.5183], ["O", "1a", 0.6609, 0.3451, 0.8401], ["O", "1a", 0.6753, 0.992, 0.13], ["O", "1a", 0.785, 0.703, 0.5422], ["O", "1a", 0.8609, 0.1721, 0.518]], "relaxed_in": "r²SCAN+rVV10", "starting_structure": "a measured one from the Crystallography Open Database"}, "ground_state": {"method": "r²SCAN+rVV10", "program": "dft", "energy_above_hull_meV_per_atom": 10, "magnetic_order": "none"}, "run_times": {"this_property": ["r²SCAN DFPT Raman tensors and χ⁽²⁾ with their ground state (17 atoms, 3×3×3 k-mesh, 48-point k-mesh for the density and further k-points of its own for the field's response): 40 s on 16 vCPUs (AMD EPYC)."]}}